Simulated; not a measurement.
{"formula": "Sr2AuAs", "space_group": "Amm2", "property": "band gap", "method": {"name": "HSE06, without phonons or spin–orbit coupling, but for the values that name the coupling", "program": "dft", "known_error": "In our tests on 27 semiconductors to which it gave under 1 eV, HSE06 missed the measured gap by 0.2 eV on average."}, "notes": ["HSE06's band edges were sought on its k-mesh, at points where the ground state's bands lie at or near their edges, and where its own levels pointed to a narrower gap. So a place that symmetry doesn't fix is usually taken from those bands, and is only rough.", "The change that spin–orbit coupling makes to the gap is from HSE06 made self-consistent with it.", "In our tests on 16 gaps under 4 eV, HSE06 with the coupling was 0.2 eV narrower than measured on average, and it can be 1 eV narrower in an ionic crystal.", "Coordinates of k are in the reciprocal axes of the conventional cell."], "caution": "Some of these results are doubtful; see the notes after them.", "structure": {"cell": {"a": 4.585, "b": 4.275, "c": 11.576}, "sites": [["Sr", "2a", 0, 0, 0], ["Sr", "2b", 0.5, 0, 0.272], ["Au", "2a", 0, 0, 0.7198], ["As", "2b", 0.5, 0, 0.5533]], "relaxed_in": "r²SCAN+rVV10", "starting_structure": "a calculated one from the Alexandria database"}, "values": {"band_gap_eV": 0.12, "gap_type": "indirect", "valence_top_at": "near k = (0, 0.42, 1)", "conduction_bottom_at": "near k = (0, 0.56, 0)", "least_direct_gap_eV": 0.16, "least_direct_gap_at": "near k = (0, 0.43, 1)", "band_gap_with_spin_orbit_eV": 0.0}, "ground_state": {"method": "r²SCAN+rVV10", "program": "dft", "energy_above_hull_meV_per_atom": 71, "band_gap_eV": 0.0, "band_gap_with_spin_orbit_eV": 0.0, "magnetic_order": "none"}, "notes_on_the_results": {"notes": ["At their nearest, the two edges' k-points lie 0.04 Å⁻¹ apart.", "With the coupling, any gap is under 0.05 eV.", "The remaining notes are on the crystal's structure and ground state.", "Another structure of this formula, one from the Materials Project in space group Fm-3m, lies 33 meV per atom below the crystal.", "The ground state's bands, in r²SCAN+rVV10, touch or overlap only slightly, and that functional can close a real gap."]}, "run_times": {"this_property": ["HSE06 single point with band energies, 4 runs (4 atoms, 144 k-points): from 16 s (bands at 12 k-points) to 23 s (bands at 13 k-points) on 16 vCPUs (AMD EPYC), summing to 78 s.", "HSE06+SOC single point with band energies, 2 runs (4 atoms, 144 k-points): 2.0 min (bands at 4 k-points) and 2.2 min (bands at 12 k-points) on 16 vCPUs (AMD EPYC).", "Together these used 89 vCPU-minutes."]}}